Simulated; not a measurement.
{"formula": "SrCaVF6", "space_group": "P-31c", "property": "surface energy and band edges", "of": {"face": "(1 0 -1 0)", "termination": "VF2 (out of CaVF2), with 2 F at 1.49 Å, Ca (out of CaVF2) at 1.62 Å and 2 F at 3.15 Å beneath it as cut"}, "method": {"name": "r²SCAN+U (U = 1 eV on V) on a slab, with HSE06 for the band edges that are marked so", "program": "dft", "known_error": "Magnets with a gap are untested, and on ten faces of other crystals ionisation energies were on average 0.8 eV too low in r²SCAN and 0.4 eV off in HSE06, and up to 1.7 and 1.1 too low. No slab in those tests had a U."}, "notes": ["The slab was started in the crystal's magnetic order, and no other was tried at the face.", "The band edges are the crystal's own, and leave out the face's states in the gap.", "The moments are sizes, for each element's outermost atoms, however deep those lie. Each is within a sphere whose radius is about 0.4 of its atom's shortest bond, so a change in that bond at the face changes the value by that alone.", "The cut isn't flat, but goes round some atoms.", "The cut breaks 6.9 Sr–F (2.44 Å) and 6.9 V–F (2.09 Å) bonds per nm², for the two new faces together.", "With a U, the d or f electrons at a face may have several states, and no other was sought.", "The slab is bare and stoichiometric. A learned potential (PET-OMat) chose its cut and starting positions, from which r²SCAN+U relaxed it, with its middle held. A reconstruction may have been missed.", "The remaining notes are on the crystal's structure and ground state.", "In our tests on five chlorides and bromides, the gap in r²SCAN with a U was up to 1.5 eV too narrow. We have tested no fluoride, whose gap may be several eV too narrow.", "r²SCAN+U can choose the wrong magnetic order, or give one to a crystal that really has none."], "caution": "The crystal's structure or ground state is in some doubt; see the notes after the results.", "structure": {"cell": {"a": 5.668, "c": 10.229}, "sites": [["Sr", "2b", 0, 0, 0], ["Ca", "2c", "1/3", "2/3", 0.25], ["V", "2d", "2/3", "1/3", 0.25], ["F", "12i", 0.0212, 0.3603, 0.6385]], "relaxed_in": "r²SCAN+U (U = 1 eV on V)", "starting_structure": "a calculated one from the Alexandria database", "slab": {"atoms": 90, "thickness_A": 24.5, "surface_cell": {"a": 5.67, "b": 10.23, "gamma": 90.0}}}, "values": {"surface_energy_J_per_m2": 0.88, "ionisation_energy_eV": 3.36, "electron_affinity_eV": 0.93, "ionisation_energy_hse06_eV": 3.97, "electron_affinity_hse06_eV": 0.56, "gap_at_face_eV": 1.51, "empty_surface_states_below_conduction_bottom_eV": 0.92, "tensile_surface_stress_averaged_over_directions_N_per_m": -0.4, "outer_atoms_move_out_from_slab_middle_A": {"F": -0.09, "V": -0.2}, "moment_within_spheres_of_topmost_atoms_μB": {"V": 2.17}, "their_moment_within_spheres_in_the_crystal_μB": {"V": 2.28}}, "ground_state": {"method": "r²SCAN+U", "program": "dft", "energy_above_hull_meV_per_atom": 74, "magnetic_order": "ferromagnetic", "kind_of_order_is_decided_in_this_method": false}, "notes_on_the_results": {"notes": ["Another cut of this face gives 0.82 J/m².", "The remaining notes are on the crystal's structure and ground state.", "The magnetic order is undecided, since the lowest states are too close to rank with confidence.", "The gap depends on the order: in r²SCAN+U and on the same k-points, another state, with opposed spins and no net moment, has a gap that is 0.11 eV wider."]}, "run_times": {"this_property": ["The learned potential PET-OMat, first guess at the structure, which DFT may not use (18 atoms): 9 s on 4 vCPUs (AMD EPYC).", "The learned potential PET-OMat, screening and relaxations of candidate slabs, 4 runs: from 59 s (at most 96 atoms, 1 face) to 6.5 min (at most 96 atoms, 12 faces) on 16 vCPUs, summing to 12 min.", "r²SCAN+U relaxation in a fixed cell, 8 runs (6 k-points, spin-polarised, cell with vacuum): from 38 s (54 atoms, 6 steps) to 8.2 min (72 atoms, 11 steps) on 16 vCPUs, summing to 16 min.", "r²SCAN+U single point, 12 runs (spin-polarised): from 23 s (36 atoms, 36 k-points) to 1.8 min (90 atoms, 8 k-points, cell with vacuum) on 16 vCPUs, summing to 10 min.", "r²SCAN+U single point, 2 runs (18 atoms, spin-polarised): 21 s (40 k-points) and 28 s (56 k-points) on 4 vCPUs (AMD EPYC).", "r²SCAN+U single point with band energies, 4 runs (bands at 22 k-points, spin-polarised, cell with vacuum): from 3.4 min (72 atoms, 12 k-points) to 5.8 min (90 atoms, 8 k-points) on 16 vCPUs (AMD EPYC), summing to 19 min.", "r²SCAN+U single point with band energies (18 atoms, 32 k-points, bands at 1 k-point, spin-polarised): 20 s on 4 vCPUs (AMD EPYC).", "HSE06 single point, 4 runs (spin-polarised): from 22 s (18 atoms, 32 k-points) to 4.4 min (54 atoms, 6 k-points, cell with vacuum) on 16 vCPUs, summing to 12 min.", "Together these used 18 vCPU-hours.", "These runs were for 4 cuts of its faces together."]}}